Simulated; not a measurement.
{"formula": "Pt7Ag", "space_group": "Fm-3m", "property": "plasma frequency and Fermi velocity", "method": {"name": "r²SCAN", "program": "The DFT code and BoltzTraP2 26.3.1", "known_error": "In our tests on 28 metals, its plasma frequencies missed the measured ones by 13% in the median and were mostly too high, most of all in the magnets Fe and FeSn, at 1.7 and 2.6 times the measured."}, "notes": ["BoltzTraP2 interpolated the bands from 969 irreducible k-points. The sums over the Fermi surface are at 300 K, without spin–orbit coupling. The plasma frequency is Drude's, unscreened. All electrons are taken to have one mean free path λ, which isn't calculated. Correlations that make electrons heavier are left out."], "values": {"plasma_frequency_eV": 6.97, "rms_fermi_velocity_1e5_m_per_s": 4.7, "resistivity_times_mean_free_path_1e-16_ohm_m2": 5.32}, "structure": {"cell": {"a": 7.902}, "sites": [["Pt", "4a", 0, 0, 0], ["Pt", "24d", 0, 0.25, 0.25], ["Ag", "4b", 0.5, 0.5, 0.5]], "relaxed_in": "r²SCAN", "starting_structure": "a calculated one from the Alexandria database"}, "ground_state": {"method": "r²SCAN", "program": "dft", "energy_above_hull_meV_per_atom": 6, "magnetic_order": "none"}, "notes_on_the_results": {"notes": ["On their own k-mesh, these sums have 1.30 states per eV and atom at the Fermi level."]}, "run_times": {"this_property": ["r²SCAN single point with band energies, 3 runs (8 atoms, 7×7×7 k-mesh): from 8 s (bands at 35 k-points) to 18 s (bands at 165 k-points) on 4 vCPUs (AMD EPYC), summing to 37 s.", "r²SCAN single point with band energies, 6 runs (8 atoms, 7×7×7 k-mesh): from 9 s (bands at 364 k-points) to 16 s (bands at 969 k-points) on 16 vCPUs (AMD EPYC), summing to 83 s.", "BoltzTraP2, band interpolation and Boltzmann transport, 5 runs (8 atoms, 15 bands): from 17 s (35 irreducible k-points) to 33 s (969 irreducible k-points) on 4 vCPUs (AMD EPYC), summing to 1.8 min.", "Together these used 32 vCPU-minutes."]}}